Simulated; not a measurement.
{"formula": "NaBiSnCl6", "space_group": "P-31c", "property": "electric field gradients and quadrupole couplings", "method": {"name": "r²SCAN+rVV10", "program": "dft", "known_error": "In our tests on 74 crystals, 83 quadrupole couplings of various elements lay typically 10% from the measured ones, and within 25% four times in five, though small ones can be far off."}, "notes": ["The gradients are for atoms at rest. Vzz is the tensor's principal value of largest size. A coupling is the size of eQVzz/h, for the isotope's tabulated quadrupole moment Q (Stone, IAEA, INDC(NDS)-0833, 2021, and for Bi arXiv:2503.19488). The gradients are calculated with harder PAW data than usual, which can change the gradients at elements other than Bi by about a tenth.", "Spin–orbit coupling is left out, which can move the gradients at and beside Bi and Sn. In our tests it moved some heavy elements' by next to nothing, and Bi's in Bi₂Se₃ by over half.", "The remaining notes are on the crystal's structure and ground state.", "Without spin–orbit coupling, the gap in r²SCAN+rVV10 of a compound of Pb, Bi or Po can be far wider than the real one, as it is in PbTe and Bi₂Te₃.", "With spin–orbit coupling a gap in r²SCAN+rVV10 is usually too narrow, so it needn't be nearer the real one than the gap without."], "values": {"sites": {"Na": {"Vzz_1e21_V_per_m2": 0.04, "asymmetry": 0.0, "isotope": "23Na", "quadrupole_coupling_size_MHz": 0.102, "highest_NQR_line_MHz": 0.051}, "Bi": {"Vzz_1e21_V_per_m2": 3.66, "asymmetry": 0.0, "Vzz_axis": "along c", "isotope": "209Bi", "quadrupole_coupling_size_MHz": 37.4, "highest_NQR_line_MHz": 6.23}, "Sn": {"Vzz_1e21_V_per_m2": 0.87, "asymmetry": 0.0}, "Cl": {"Vzz_1e21_V_per_m2": 10.9, "asymmetry": 0.59, "isotope": "35Cl", "quadrupole_coupling_size_MHz": 21.5, "highest_NQR_line_MHz": 11.3}}}, "structure": {"cell": {"a": 6.914, "c": 12.287}, "sites": [["Na", "2c", "1/3", "2/3", 0.25], ["Bi", "2d", "2/3", "1/3", 0.25], ["Sn", "2b", 0, 0, 0], ["Cl", "12i", 0.0041, 0.3461, 0.6254]], "relaxed_in": "r²SCAN+rVV10", "starting_structure": "a calculated one from the Alexandria database"}, "ground_state": {"method": "r²SCAN+rVV10", "program": "dft", "energy_above_hull_meV_per_atom": 28, "magnetic_order": "none"}, "notes_on_the_results": {"notes": ["By Löwdin's projections, Bi's p orbital along the axis of Vzz holds 0.59 electrons, and the two across it 0.61 each on average. These counts move charge from anions to cations, so they compare only between sites with like neighbours, and to about 0.03 electron. In our tests an imbalance of under 0.2 electron followed the gradient poorly."]}, "run_times": {"this_property": ["r²SCAN+rVV10 single point with electric field gradients (18 atoms, 75 k-points, 800 eV cutoff): 1.9 min on 4 vCPUs (Intel Xeon).", "r²SCAN+rVV10 single point (18 atoms, 75 k-points): 41 s on 4 vCPUs (Intel Xeon).", "Together these used 10 vCPU-minutes."]}}